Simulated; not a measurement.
{"formula": "Fe5C2", "space_group": "C2/c", "property": "magnetic ground state among collinear orders", "method": {"name": "r²SCAN", "program": "dft", "known_error": "On metals of V to Ni other than oxides and halides in our tests, it told rightly whether a magnet has a net moment or is an antiferromagnet in 82 of 96, made strong magnets' net moments 14% too large on average, and gave moments to 13 of 22 that have no magnetic order. Its competing phases and elements may have used one too. Put on one zero, their energies agreed within 0.13 meV per atom in nine of ten, but about one magnetic run in fifty ended in another state."}, "notes": ["The moments are spins alone, and a site's is that within a sphere whose radius is about 0.4 of its atom's shortest bond.", "A label such as Fe1 counts that element's sites, in the structure's order.", "Moments that are too large can reverse the polarisation's sign, as they do in iron.", "r²SCAN puts the magnetic metals Cr, Fe and Co too low in energy beside many of their compounds, so one that has been made can seem unstable, most of all where that element is among its competing phases.", "In our tests r²SCAN made most magnetic metals' net moments too large, a few by over half. A weak moment can be several times too large, and even a large one may not be real."], "caution": "Some of these results are doubtful; see the notes after them.", "structure": {"cell": {"a": 11.335, "b": 4.614, "c": 5.08, "beta": 98.42}, "sites": [["Fe", "4e", 0, 0.0776, 0.25], ["Fe", "8f", 0.0951, 0.42, 0.9152], ["Fe", "8f", 0.2174, 0.0909, 0.3131], ["C", "8f", 0.1126, 0.1911, 0.585]], "relaxed_in": "r²SCAN", "starting_structure": "a calculated one from the Materials Project"}, "values": {"magnetic_order": "ferromagnetic", "kind_of_order_is_decided_in_this_method": true, "net_moment_μB_per_formula_unit": 11.36, "magnetisation_T": 2.01, "site_moments_μB": {"Fe1": 1.9, "Fe2": 2.46, "Fe3": 2.31, "C": -0.15}, "spin_polarisation_at_fermi_level_percent": -38, "list_of_orders": [{"order": "parallel spins", "energy_meV_per_magnetic_atom": 0}, {"order": "spins opposed in none of the Fe3–Fe3 pairs at 2.43 Å, all of the Fe1–Fe3 pairs at 2.44 Å and none of the Fe2–Fe3 pairs at 2.49 Å", "energy_meV_per_magnetic_atom": 59}, {"order": "spins opposed in none of the Fe3–Fe3 pairs at 2.43 Å, half of the Fe1–Fe3 pairs at 2.44 Å and none of the Fe2–Fe3 pairs at 2.49 Å", "energy_meV_per_magnetic_atom": 64}, {"order": "spins opposed in all of the Fe3–Fe3 pairs at 2.43 Å, all of the Fe1–Fe3 pairs at 2.44 Å and none of the Fe2–Fe3 pairs at 2.49 Å", "energy_meV_per_magnetic_atom": 119}]}, "measured": ["The measured magnetic order is ferromagnetic (quoted by Abel et al., Nanoscale Advances, 2019).", "A real order can be non-collinear, or repeat over a longer distance than any of the few arrangements that are calculated."], "ground_state": {"method": "r²SCAN", "program": "dft", "energy_above_hull_meV_per_atom": 173}, "notes_on_the_results": {"notes": ["By their coarse meshes of k-points, the list's energies can be several meV off.", "The polarisation is averaged over about 0.1 eV, and is negative since it favours the minority spin.", "In a separate calculation of its elastic constants at 0 K, a strain lowered the structure's energy, so it came out mechanically unstable. These values are for it undistorted.", "This is the lowest state found from 26 collinear starts. The list's distances and energies, per Fe, are from rougher runs with fewer k-points, on the structure relaxed from parallel spins. With the two compared states relaxed and with the full k-points, the best other state lies 35 meV per Fe higher. The list leaves out further states, from +145 up."]}}